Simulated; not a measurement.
{"formula": "Ba5B4O10F2", "space_group": "C2/c", "property": "Seebeck coefficient against doping and temperature", "of": {"carriers": "holes"}, "method": {"name": "Boltzmann equation at a constant relaxation time, on r²SCAN's bands with spin–orbit coupling", "program": "The DFT code and BoltzTraP2 26.3.1", "known_error": "In our only tests with gaps over 1 eV in r²SCAN, on three oxides and TiCoSb, whose gaps reach 2.2 eV, it fell short of all 14 measured coefficients, typically by a third. Our checks add no k-points between the lines that a note describes, so a value can occasionally be off by several times what they show, above all where many bands cross near an edge, as in a supercell."}, "notes": ["Each mass is that of one parabolic band with as many holes and the same conductivity or Seebeck coefficient.", "While one sign of carrier conducts, the coefficient depends on how the relaxation time changes with energy, and not on its length. The second set of values has scattering in proportion to the density of states, which in doped crystals missed measurements by more, nearly always falling short, and sometimes had the wrong sign.", "The highest power factor is sought among the dopings of 10¹⁷ to 10²¹ per cm³ that give the coefficient the carriers' own sign, and leave the Fermi level within 0.5 eV of the gap.", "Doping only moves the Fermi level in the static crystal's bands, which is crude at 10²¹ per cm³. Phonon drag and polarons are left out, and whether the crystal can be so doped or so heated isn't calculated.", "The remaining notes are on the crystal's structure and ground state.", "The gap in r²SCAN is typically 20 to 30% too narrow, by our tests."], "caution": "Some of these results are doubtful; see the notes after them.", "values": {"net_doping_per_cm3": [1e+18, 1e+19, 1e+20, 1e+21], "seebeck_coefficient_microvolt_per_K": {"300 K": [687, 488, 291, 99], "600 K": [743, 545, 346, 148], "900 K": [777, 579, 380, 182]}, "seebeck_coefficient_with_scattering_by_density_of_states_microvolt_per_K": {"300 K": [657, 459, 262, 74], "600 K": [717, 518, 320, 121], "900 K": [753, 555, 356, 157]}, "seebeck_coefficient_by_axis_microvolt_per_K": {"best conducting": {"300 K": [690, 491, 294, 99], "600 K": [738, 540, 341, 140], "900 K": [766, 568, 369, 168]}, "second": {"300 K": [689, 490, 293, 104], "600 K": [756, 557, 359, 165], "900 K": [795, 597, 399, 203]}, "third": {"300 K": [596, 398, 199, null], "600 K": [760, 562, 370, 229], "900 K": [862, 664, 467, 286]}}, "conductivity_over_relaxation_time_1e18_per_ohm_m_s": {"300 K": [0.0042, 0.042, 0.41, 3.4], "600 K": [0.0028, 0.028, 0.27, 2.3], "900 K": [0.0019, 0.019, 0.19, 1.6]}, "conductivity_over_relaxation_time_by_axis_1e18_per_ohm_m_s": {"best conducting": {"300 K": [0.009, 0.09, 0.88, 7.6], "600 K": [0.0059, 0.059, 0.58, 4.9], "900 K": [0.0039, 0.039, 0.38, 3.3]}, "second": {"300 K": [0.0032, 0.032, 0.31, 2.6], "600 K": [0.0022, 0.022, 0.22, 1.9], "900 K": [0.0016, 0.016, 0.16, 1.5]}, "third": {"300 K": [0.00038, 0.0038, 0.033, 0.11], "600 K": [0.00017, 0.0017, 0.016, 0.13], "900 K": [0.00015, 0.0015, 0.015, 0.15]}}, "fermi_level_below_the_valence_band_top_eV": {"300 K": [-0.15, -0.09, -0.03, 0.05], "600 K": [-0.36, -0.24, -0.12, 0.02], "900 K": [-0.58, -0.41, -0.23, -0.03]}, "conductivity_mass_in_electron_masses": {"300 K": [6.7, 6.7, 6.9, 8.2], "600 K": [10, 10, 10, 12], "900 K": [15, 15, 15, 17]}, "seebeck_mass_in_electron_masses": {"300 K": [4.5, 4.5, 4.4, 3.6], "600 K": [3.5, 3.5, 3.4, 3.0], "900 K": [3.0, 3.0, 3.0, 2.7]}, "highest_power_factor_over_relaxation_time_1e10_W_per_m_K2_s": {"300 K": 4.7, "600 K": 5.5, "900 K": 5.5}, "doping_at_that_power_factor_per_cm3": {"300 K": 4e+20, "600 K": 6e+20, "900 K": 9e+20}, "seebeck_coefficient_at_that_power_factor_microvolt_per_K": {"300 K": 181, "600 K": 194, "900 K": 195}, "gap_of_these_bands_eV": 5.29}, "structure": {"cell": {"a": 20.719, "b": 7.129, "c": 8.594, "beta": 95.05}, "sites": [["Ba", "4e", 0, 0.0537, 0.25], ["Ba", "8f", 0.0851, 0.3838, 0.607], ["Ba", "8f", 0.1998, 0.1127, 0.3065], ["B", "8f", 0.0943, 0.1828, 0.994], ["B", "8f", 0.1882, 0.3685, 0.9155], ["O", "8f", 0.0417, 0.2681, 0.9186], ["O", "8f", 0.0958, -0.0008, 0.54], ["O", "8f", 0.1503, 0.2983, 0.0346], ["O", "8f", 0.187, 0.2637, 0.7833], ["O", "8f", 0.2204, 0.469, 0.4414], ["F", "8f", 0.0805, 0.3235, 0.3033]], "relaxed_in": "r²SCAN", "starting_structure": "a measured one from the Crystallography Open Database"}, "ground_state": {"method": "r²SCAN", "program": "dft", "energy_above_hull_meV_per_atom": 0, "magnetic_order": "none"}, "notes_on_the_results": {"notes": ["The holes are so heavy that they may hop rather than move in bands, which the calculation assumes.", "The bands have a gap of 5.29 eV, against a gap of 5.29 eV without spin–orbit coupling.", "Within 0.3 eV of their top, the valence bands have maxima at the zone-boundary point k = (1, 0, 0) (one valley), at the zone-boundary point k = (0.5, 0.5, 0) (one valley, 0.10 eV lower) and at the zone-boundary point k = (0.5, 0.5, −0.5) (one valley, shared by 2 bands, 0.18 eV lower). Here k is in the reciprocal axes of the conventional cell. Valleys with a barrier of under 15 meV between them count as one. Where two bands cross, the interpolation can make the crossing look like a valley.", "The sums count the calculated bands' states within 1.2 eV of the band edges, with BoltzTraP2's limit on the Fermi function's argument (fd._FD_XMAX) set to 60. For the second set, our script finds the mean squared velocity at each energy in bins of 0.005 meV, on up to eight randomly shifted k-meshes.", "BoltzTraP2 interpolated the bands from 428 k-points that symmetry leaves distinct, and misses further points near the edges by about 1 meV. The crystal's lattice planes lie up to 10.3 Å apart, so each k-point near a band edge was put on a line of 16 across the zone, at right angles to those planes. As a check, the sums were repeated with lines of half as many, and with a Fourier series that is smoother from one line to the next, each time with other random shifts. That changes the given tables of Seebeck coefficients and conductivities by 5% or less, with a coefficient's size taken as at least 86 μV/K and at most 500. Any that it changes by over 5%, or doesn't give, is null, as is an axis's coefficient wherever its conductivity is. So is any mass or power factor that rests on one, or itself changes by over 10%, or whose best doping isn't settled.", "The values without an axis are for grains of all orientations side by side. In so low a symmetry the axes are the conductivity's principal ones, which are found anew at each doping and temperature. It can conduct under 5% as well along the third as it does at best, so the coefficient there is of little use."]}, "run_times": {"this_property": ["r²SCAN+SOC single point with band energies (42 atoms, 16 k-points, bands at 25 k-points): 4 s on one H100 GPU.", "r²SCAN+SOC single point with band energies, 5 runs (42 atoms, 16 k-points): from 21 s (bands at 5 k-points) to 8.8 min (bands at 119 k-points) on 16 vCPUs, summing to 27 min.", "BoltzTraP2, band interpolation and Boltzmann transport, 3 runs (42 atoms, 28 bands): from 26 s (219 irreducible k-points) to 31 s (428 irreducible k-points) on 4 vCPUs (AMD EPYC), summing to 83 s.", "BoltzTraP2, band interpolation and search for valleys (42 atoms, 28 bands, 79 irreducible k-points): 2 s on 4 vCPUs (Intel Xeon).", "Together these used 7.4 vCPU-hours and 4 s of an H100."]}}